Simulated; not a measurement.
{"formula": "BeO", "space_group": "P4_2/mnm", "property": "spin–orbit splittings at the band edges", "method": {"name": "r²SCAN with spin–orbit coupling", "program": "dft", "known_error": "In our tests on 11 semiconductors with no atom heavier than tellurium, r²SCAN's split-off energies were typically 5% under the measured ones (in Carrier and Wei, arXiv:cond-mat/0403409), while its gaps are usually too narrow, and its spin splittings have had only one test against measurement (Sakano et al., arXiv:1205.3005)."}, "notes": ["The bands, and so the gap, were made self-consistent with spin–orbit coupling, with no atom moved.", "The crystal has an inversion, which with time reversal keeps every level twofold, so no band's spins are split.", "Coordinates of k are in the reciprocal axes of the conventional cell.", "The remaining notes are on the crystal's structure and ground state.", "A real form can lie above another if it is made at high pressure or temperature. DFT can also misrank two forms, as r²SCAN puts rutile above anatase, and hcp Co above bcc.", "The gap in r²SCAN is typically 20 to 30% too narrow, by our tests."], "caution": "The crystal's structure or ground state is in some doubt; see the notes after the results.", "structure": {"cell": {"a": 4.604, "c": 2.683}, "sites": [["Be", "4f", 0.1733, 0.1733, 0], ["O", "4g", 0.1888, 0.8112, 0]], "relaxed_in": "r²SCAN", "starting_structure": "a calculated one from the Materials Project"}, "values": {"r²SCAN_gap_without_the_coupling_eV": 8.09, "r²SCAN_gap_with_the_coupling_eV": 8.08, "valence_top_at": "near k = (0.07, 0.07, 0)", "conduction_bottom_at": "Γ", "valence_spin_splitting_meV": 0, "valence_spin_splitting_coefficient_α_eV_Å": 0, "conduction_spin_splitting_meV": 0, "conduction_spin_splitting_coefficient_α_eV_Å": 0}, "measured": ["Measured on BeO (P63mc): band gap 10.6 eV.", "Measured on BeO (wurtzite, P63mc): band gap 10.6 eV."], "ground_state": {"method": "r²SCAN", "program": "dft", "energy_above_hull_meV_per_atom": 15, "magnetic_order": "none"}, "notes_on_the_results": {"notes": ["Without the coupling, neither edge is a threefold level that lies clear of the other bands, so no split-off energy is given.", "The remaining notes are on the crystal's structure and ground state.", "The crystal lies 15 meV per atom above another structure of this formula, a measured one (COD 9008861) in space group P6_3mc."]}, "run_times": {"this_property": ["r²SCAN+SOC single point with band energies (8 atoms, 160 k-points, with a search for the band edges): 5 s on 16 vCPUs (AMD EPYC)."]}}